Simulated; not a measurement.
{"material": "amorphous SiO₂/largely crystalline HfO₂ with an oxide layer of 50% Dy and 50% Lu", "family": "dipole layers between amorphous silica and largely crystalline hafnia", "design": {"dopant": "Lu", "codopant": "Dy", "share": 50}, "added_cations_1e14_per_cm2": {"Dy": 3.63, "Lu": 3.63}, "method": "Learned potentials made this structure. NEP89 quenched the two films, and PET-MAD relaxed them, and then, with every mass set to 25 u, melted the middle of the stack at 5000 K, held it at 3200 K for 4.5 ps, cooled it to 1400 K in 9 ps and then to 100 K, and relaxed it. r²SCAN in our DFT code at 500 eV (PAW, Γ point, dipole correction) then relaxed it for up to 12 steps, towards 0.12 eV/Å. Atoms tagged 0 stayed where the potentials put them, and those tagged 2 moved as one body. The undoped stacks' and crystalline oxides' values were calculated beforehand in our DFT code, with the same PAW files. A threshold shift is the vacuum step of a blank, which is the same stack with a layer of HfO₂, less this stack's. The learned potential is poor for open 4f shells, so it melted Y in place of Dy, and only the DFT relaxation tells the two apart. There Dy is trivalent, with its 4f electrons held in the core, so their levels are left out of the gap.", "check_against_measurements": "This method missed its check: for six elements, differences between mean shifts were 0.32 V off, where 0.25 was allowed and predicting no change gives 0.44. That supports a large change's direction, and not its size. The other quantities are unchecked. Measured with Dy alone, in other stacks: about −0.25 V from a 1 nm cap, of which an unknown share reached the interface (Van Elshocht et al., Journal of Vacuum Science and Technology B 27, 209, 2009). No measured shift was compared for Lu.", "limits": "There is no silicon channel, gate metal or fixed charge, and the layer was put at the interface by hand. The potentials have no explicit long-range electrostatics. PET-MAD's energies favour large dipoles more than r²SCAN's do, so it probably exaggerates differences between layers. The slab's free faces can set its gap. The melt's height is fixed by an assumed volume for each oxide, which the added thickness mostly repeats.", "note": "This is one small glass. Its step scatters from glass to glass by 0.6 to 1.2 V, depending on the layer, so only the mean of many is a prediction. A state's shares are as our DFT code divides it among the atoms, and another division would give other shares.", "caution": "Some of these results are doubtful; see the notes after them.", "zero_of_the_shifts": "The blank only adds HfO₂ to HfO₂, which should shift nothing, yet its vacuum step lies 0.26 ± 0.05 V from that of the stack with no layer, for an unknown cause. So the zero of these shifts is unsure by about that much, and those from the blank were mostly more negative than the measured ones.", "threshold_shift_of_all_cells_V": {"mean": -0.386, "standard_error": 0.072, "cells": 128, "mean_from_the_stack_with_no_layer": -0.121}, "r2SCAN": {"vacuum_step_hafnia_less_silica_eV": -3.235, "slab_gap_eV": 2.845, "highest_filled_state_shares": {"O": 0.95, "Si": 0.03, "Hf": 0.0, "Dy": 0.01, "Lu": 0.01}, "lowest_empty_state_shares": {"O": 0.41, "Si": 0.0, "Hf": 0.59, "Dy": 0.0, "Lu": 0.0}, "threshold_shift_V": 1.617, "largest_force_left_eV_per_angstrom": 0.109, "dopants": {"Dy": {"effective_coordination_number": 5.08, "oxygen_bond_angstrom": 2.261, "share_of_its_oxygens_on_Si": 0.48, "share_of_its_oxygens_on_Hf": 0.62}, "Lu": {"effective_coordination_number": 5.48, "oxygen_bond_angstrom": 2.247, "share_of_its_oxygens_on_Si": 0.19, "share_of_its_oxygens_on_Hf": 0.81}}, "Si_O_Si_bridges": 42, "oxygens_on_one_Si": 12, "O_O_bonds": 0}, "structure_from_the_learned_potentials": {"cell_angstrom": [10.5, 10.5, 29.0], "elements": "O O O O Si O Si O O O O O Si O O Si Si Si O Si Si O O O Si O Si O O Si O O O Si O O O O O Si Si O O Si O O O O O Si Si O O O O O O Si Si O Si O O O Si Si O O Si O O Si O O Hf Hf O O O O O O O O O Hf Hf O Hf O Hf Hf Hf Hf O O Hf O Hf O O O O O O O O Hf Hf O Hf Hf Hf O O O Hf O O O O O O Hf O Hf O O O O O O Hf Hf O O O Hf O O O O Hf Hf Dy O O O Dy O Lu O O O O O Lu O O Dy Dy Lu Lu O", "tags": "10110000110111101011100100001110110111110001000101110100000011100101001011211212112221121211122221221211121222221122222121121111121221211112221211111111111111111111", "positions_angstrom": [[2.277, 7.518, 10.348], [8.443, 6.073, 7.79], [6.978, 2.286, 10.93], [4.466, 8.634, 9.63], [9.724, 2.888, 8.271], [2.887, 0.908, 7.976], [4.263, 3.494, 6.944], [10.034, 6.24, 5.78], [0.735, 9.508, 10.0], [2.453, 9.835, 11.844], [4.219, 4.968, 6.277], [9.832, 6.626, 10.203], [3.513, 1.742, 9.235], [4.355, 6.204, 10.776], [10.235, 5.672, 12.662], [7.697, 0.242, 5.801], [2.281, 1.05, 11.91], [8.454, 5.959, 6.157], [5.433, 9.627, 11.953], [1.119, 5.096, 13.321], [3.993, 5.662, 12.295], [3.634, 6.554, 8.138], [2.22, 6.694, 5.974], [8.628, 0.304, 11.712], [1.938, 1.7, 6.889], [7.77, 4.581, 5.566], [6.352, 8.117, 6.06], [4.83, 7.526, 5.916], [7.722, 5.125, 10.139], [5.254, 9.862, 10.355], [9.248, 1.916, 9.523], [3.028, 2.708, 6.188], [8.911, 8.802, 8.922], [8.973, 5.575, 9.258], [8.655, 2.882, 7.084], [0.75, 1.251, 12.43], [3.928, 5.633, 16.044], [5.106, 4.585, 12.638], [2.451, 1.835, 10.482], [10.297, 2.326, 13.162], [7.491, 9.409, 8.444], [9.236, 10.458, 5.357], [0.541, 7.594, 7.875], [1.515, 8.698, 11.137], [6.641, 9.567, 5.328], [3.904, 3.24, 8.536], [10.012, 4.357, 8.906], [6.772, 9.816, 9.806], [6.643, 8.289, 7.643], [3.714, 7.199, 9.656], [8.474, 1.71, 10.958], [4.099, 6.879, 13.456], [7.672, 0.173, 7.435], [0.447, 8.069, 12.156], [0.144, 10.117, 7.642], [0.609, 8.67, 5.474], [5.844, 3.1, 6.772], [0.024, 8.908, 8.723], [0.727, 7.261, 6.274], [7.322, 1.73, 5.249], [9.742, 6.99, 11.807], [3.375, 1.343, 13.005], [2.424, 5.19, 12.355], [1.306, 0.767, 5.717], [0.179, 10.134, 6.012], [4.536, 6.819, 15.044], [0.671, 2.4, 7.69], [8.304, 7.511, 12.248], [3.73, 6.478, 6.541], [7.495, 7.1, 5.515], [4.667, 0.79, 9.854], [7.357, 3.101, 6.155], [7.658, 5.768, 19.964], [2.21, 2.08, 19.143], [7.447, 7.141, 23.323], [3.89, 3.427, 19.032], [5.918, 4.072, 18.492], [8.595, 1.891, 23.751], [4.027, 2.849, 17.186], [8.921, 3.642, 21.938], [2.56, 10.099, 17.966], [10.227, 1.794, 20.134], [3.344, 5.388, 23.748], [0.947, 3.638, 21.745], [0.908, 8.89, 23.704], [9.153, 0.508, 18.782], [9.407, 0.001, 15.663], [8.596, 8.889, 23.751], [0.534, 3.526, 19.174], [6.195, 3.643, 21.738], [2.286, 6.482, 19.939], [5.898, 4.697, 16.479], [1.586, 5.604, 16.7], [7.447, 3.641, 23.324], [3.35, 8.895, 23.747], [6.154, 8.892, 23.692], [4.786, 8.893, 22.218], [9.036, 3.644, 18.668], [10.038, 8.892, 22.229], [3.349, 1.892, 23.747], [5.508, 10.473, 17.755], [3.666, 3.641, 21.93], [0.862, 10.082, 15.779], [3.872, 0.678, 15.646], [2.292, 4.695, 18.625], [3.671, 7.142, 21.938], [1.468, 5.75, 14.743], [4.786, 1.893, 22.218], [7.45, 0.14, 23.324], [0.905, 1.893, 23.706], [10.038, 1.892, 22.23], [2.2, 3.64, 23.328], [1.927, 10.436, 19.883], [5.202, 8.862, 20.025], [8.919, 7.144, 21.933], [6.15, 5.392, 23.695], [2.2, 7.141, 23.329], [6.197, 7.14, 21.736], [0.949, 7.144, 21.744], [4.082, 5.444, 20.16], [3.67, 0.144, 21.931], [7.939, 1.107, 16.824], [0.162, 9.669, 19.416], [2.204, 0.141, 23.33], [6.2, 0.065, 14.472], [6.89, 7.612, 19.726], [7.86, 5.114, 16.561], [10.469, 6.803, 16.805], [4.811, 1.84, 20.104], [0.902, 5.396, 23.696], [7.564, 1.647, 19.604], [8.592, 5.394, 23.748], [4.783, 5.391, 22.22], [7.418, 3.842, 19.776], [6.154, 1.894, 23.691], [8.516, 9.002, 14.721], [0.415, 5.404, 20.084], [5.786, 1.156, 16.043], [6.316, 7.469, 17.863], [8.922, 0.141, 21.938], [0.948, 0.14, 21.749], [6.197, 0.14, 21.738], [6.113, 0.277, 19.626], [10.034, 5.394, 22.224], [4.126, 9.995, 13.803], [4.154, 8.291, 15.624], [9.165, 9.259, 17.305], [0.73, 3.55, 13.653], [8.175, 7.336, 16.277], [7.78, 9.428, 19.621], [4.274, 8.647, 17.772], [2.384, 7.182, 17.98], [10.399, 1.353, 17.436], [6.427, 3.052, 15.591], [9.158, 2.838, 12.094], [2.542, 8.595, 20.137], [0.765, 8.715, 17.434], [0.602, 3.855, 17.019], [9.568, 1.8, 14.539], [8.971, 3.163, 16.472], [7.042, 4.16, 11.825], [2.208, 1.353, 16.782], [7.527, 9.431, 12.766], [6.127, 6.447, 15.22]]}, "structure_after_r2SCAN": {"cell_angstrom": [10.5, 10.5, 29.0], "elements": "O O O O Si O Si O O O O O Si O O Si Si Si O Si Si O O O Si O Si O O Si O O O Si O O O O O Si Si O O Si O O O O O Si Si O O O O O O Si Si O Si O O O Si Si O O Si O O Si O O Hf Hf O O O O O O O O O Hf Hf O Hf O Hf Hf Hf Hf O O Hf O Hf O O O O O O O O Hf Hf O Hf Hf Hf O O O Hf O O O O O O Hf O Hf O O O O O O Hf Hf O O O Hf O O O O Hf Hf Dy O O O Dy O Lu O O O O O Lu O O Dy Dy Lu Lu O", "tags": "10110000110111101011100100001110110111110001000101110100000011100101001011211212112221121211122221221211121222221122222121121111121221211112221211111111111111111111", "positions_angstrom": [[2.391, 7.53, 10.369], [8.443, 6.073, 7.79], [7.003, 2.372, 10.982], [4.443, 8.754, 9.466], [9.724, 2.888, 8.271], [2.887, 0.908, 7.976], [4.263, 3.494, 6.944], [10.034, 6.24, 5.78], [0.78, 9.492, 9.981], [2.53, 9.862, 11.784], [4.219, 4.968, 6.277], [9.891, 6.663, 10.138], [3.526, 1.763, 9.199], [4.612, 6.358, 10.659], [10.404, 5.639, 12.514], [7.697, 0.242, 5.801], [2.296, 1.055, 11.82], [8.454, 5.959, 6.157], [5.415, 9.627, 11.852], [1.364, 5.117, 13.02], [4.182, 5.836, 12.149], [3.634, 6.554, 8.138], [2.22, 6.694, 5.974], [8.674, 0.388, 11.68], [1.938, 1.7, 6.889], [7.77, 4.581, 5.566], [6.352, 8.117, 6.06], [4.83, 7.526, 5.916], [7.77, 5.174, 10.168], [5.249, 9.91, 10.27], [9.22, 1.891, 9.466], [3.028, 2.708, 6.188], [8.911, 8.815, 8.944], [8.997, 5.59, 9.244], [8.655, 2.882, 7.084], [0.742, 1.186, 12.258], [4.2, 5.865, 15.752], [5.243, 4.778, 12.672], [2.457, 1.861, 10.422], [10.46, 2.43, 12.894], [7.491, 9.409, 8.444], [9.236, 10.458, 5.357], [0.541, 7.594, 7.875], [1.589, 8.706, 11.109], [6.641, 9.567, 5.328], [3.904, 3.24, 8.536], [10.012, 4.357, 8.906], [6.799, 9.83, 9.819], [6.643, 8.289, 7.643], [3.794, 7.274, 9.589], [8.483, 1.774, 10.907], [4.226, 7.11, 13.249], [7.672, 0.173, 7.435], [0.515, 8.075, 12.125], [0.144, 10.117, 7.642], [0.609, 8.67, 5.474], [5.844, 3.1, 6.772], [0.024, 8.908, 8.723], [0.727, 7.261, 6.274], [7.322, 1.73, 5.249], [9.839, 6.975, 11.742], [3.329, 1.436, 12.946], [2.638, 5.306, 12.049], [1.306, 0.767, 5.717], [0.179, 10.134, 6.012], [4.809, 7.052, 14.783], [0.671, 2.4, 7.69], [8.397, 7.411, 12.258], [3.73, 6.478, 6.541], [7.495, 7.1, 5.515], [4.718, 0.864, 9.818], [7.357, 3.101, 6.155], [8.14, 6.062, 19.534], [2.717, 2.368, 18.7], [7.971, 7.458, 22.867], [4.375, 3.767, 18.617], [6.396, 4.328, 18.038], [9.119, 2.208, 23.295], [4.459, 3.346, 16.734], [9.445, 3.959, 21.482], [2.897, 10.406, 17.478], [10.764, 2.052, 19.691], [3.869, 5.704, 23.293], [1.472, 3.955, 21.289], [1.432, 9.207, 23.248], [9.615, 0.734, 18.37], [9.758, 0.139, 15.251], [9.12, 9.206, 23.295], [1.003, 3.818, 18.802], [6.72, 3.96, 21.282], [2.747, 6.788, 19.519], [6.18, 4.788, 15.973], [2.0, 5.809, 16.341], [7.972, 3.958, 22.869], [3.875, 9.211, 23.292], [6.679, 9.209, 23.236], [5.311, 9.21, 21.762], [9.533, 3.947, 18.27], [10.563, 9.208, 21.773], [3.874, 2.208, 23.291], [5.866, 10.746, 17.396], [4.191, 3.958, 21.474], [1.204, 10.221, 15.263], [4.279, 0.998, 15.372], [2.726, 4.988, 18.295], [4.195, 7.458, 21.482], [1.766, 5.768, 14.422], [5.31, 2.21, 21.762], [7.974, 0.457, 22.868], [1.43, 2.209, 23.25], [10.562, 2.209, 21.774], [2.724, 3.956, 22.872], [2.359, 10.765, 19.39], [5.728, 9.166, 19.62], [9.444, 7.461, 21.477], [6.674, 5.709, 23.239], [2.724, 7.458, 22.873], [6.721, 7.456, 21.28], [1.473, 7.461, 21.288], [4.584, 5.766, 19.704], [4.194, 0.461, 21.475], [8.325, 1.306, 16.496], [0.613, 9.881, 19.057], [2.729, 0.458, 22.874], [6.447, 0.071, 14.154], [7.406, 7.926, 19.278], [8.181, 5.228, 16.063], [10.872, 6.996, 16.432], [5.321, 2.167, 19.66], [1.427, 5.712, 23.24], [8.077, 1.952, 19.194], [9.117, 5.711, 23.292], [5.308, 5.708, 21.764], [7.886, 4.145, 19.326], [6.678, 2.211, 23.236], [8.781, 9.14, 14.421], [0.84, 5.724, 19.681], [6.222, 1.294, 15.616], [6.795, 7.785, 17.456], [9.447, 0.458, 21.482], [1.473, 0.457, 21.293], [6.722, 0.457, 21.282], [6.61, 0.602, 19.183], [10.558, 5.711, 21.768], [4.221, 10.112, 13.654], [4.449, 8.51, 15.403], [9.59, 9.478, 16.935], [1.058, 3.546, 13.287], [8.515, 7.469, 15.882], [8.266, 9.745, 19.206], [4.615, 8.949, 17.543], [2.77, 7.45, 17.604], [10.838, 1.513, 17.0], [6.775, 3.178, 15.04], [9.278, 2.948, 11.91], [3.138, 8.952, 19.632], [1.167, 8.946, 16.982], [1.116, 3.985, 16.656], [9.779, 2.017, 14.31], [9.383, 3.362, 16.104], [7.168, 4.239, 11.893], [2.574, 1.753, 16.345], [7.58, 9.406, 12.552], [6.39, 6.646, 14.875]]}, "notes_on_the_results": {"known_limit": "Where our DFT code holds a lanthanide's 4f shell in the core, it uses pslibrary's PAW files with an added f projector. That projector was set by agreement with VASP, so a repeat in VASP isn't wholly independent. "}, "run_times": ["melt and quench of 2 cells with the learned potential PET-MAD, 64 runs (164 atoms): 3,044 to 5,144 s each on 4 vCPUs (AMD EPYC).", "r²SCAN relaxation in our DFT code, 128 runs (164 atoms): 127 to 1,263 s each on 16 vCPUs (AMD EPYC, Intel Xeon).", "HSE06 single point in our DFT code, 4 runs (164 atoms): 567 to 900 s each on 16 vCPUs (AMD EPYC)."]}